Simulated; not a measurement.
{"formula": "ScGaO3", "space_group": "C2/c", "property": "lattice thermal conductivity", "of": {"temperature_K": 600}, "method": {"name": "the phonons' Boltzmann equation with three-phonon, four-phonon and isotope scattering, and wave-like tunnelling between branches, on forces from r²SCAN", "program": "The DFT code, phono3py 4.13 and FourPhonon 1.3, with our own scripts for the force constants", "known_error": "In our test of r²SCAN near 300 K on 44 crystals that are bonded in three dimensions, it lay typically 13% above single crystals' measured values and 50% above polycrystals', and one in ten was off by a factor of 2."}, "notes": ["The crystal is taken as perfectly ordered, and any mixing of its elements on one kind of site, as in a solid solution, would usually lower the conductivity, and greatly if their masses differ widely.", "The conductivity is a mean over directions, for the perfect lattice as it is at 0 K, whether or not that survives to this temperature.", "The force constants were fitted to the forces in 70 randomly displaced supercells, with Born charges found by perturbation theory with r²SCAN.", "The strongest bonds set the cubic forces' share, which says little of a loosely held atom.", "The carriers' medians are weighted by the heat that each mode carries, and that of the free path needn't be the product of the other two. These medians follow whichever modes still carry the heat, so more scattering can raise them.", "Branches are counted from the lowest at each wavevector.", "The phonons' mesh has 350 wavevectors, and a listed mode's share of the heat is that of all its equivalent wavevectors together. The modes nearest Γ also stand for the longer waves that the mesh misses, so their shares, and those of the lowest frequencies, depend on the mesh.", "Tunnelling between branches is in the conductivity, and is left out of the shares of the heat and of the medians.", "The grains' walls are taken to scatter every phonon. The values by axis within one grain have the bulk crystal's tunnelling.", "An element's sites are numbered in the order in which the structure lists them.", "Wavevectors q are in the reciprocal axes of the conventional cell.", "The remaining notes are on the crystal's structure and ground state.", "The gap in r²SCAN is typically 20 to 30% too narrow, by our tests."], "caution": "The crystal's structure or ground state is in some doubt; see the notes after the results.", "values": {"conductivity_W_per_m_K": 7.1, "conductivity_by_axis_W_per_m_K": {"a": 5.9, "b": 6.6, "c": 8.8}, "isotopically_pure_conductivity_W_per_m_K": 7.1, "conductivity_in_100_nm_grains_W_per_m_K": 4.9, "conductivity_by_axis_within_one_100_nm_grain_W_per_m_K": {"a": 4.0, "b": 4.5, "c": 6.1}, "frequency_below_which_heat_is_carried_in_100_nm_grains_cm-1": {"50%": 91, "90%": 257}, "percent_of_heat_by_the_lowest_three_branches_in_100_nm_grains": 66, "lattice_thermal_diffusivity_mm2_per_s": 2.2, "isochoric_heat_capacity_MJ_per_m3_K": 3.24, "heat_carriers": {"median_free_path_nm": 39, "median_speed_km_per_s": 3.7, "median_lifetime_ps": 9.7, "percent_of_heat_capacity_that_carries_half_the_heat": 0.56}, "frequency_below_which_heat_is_carried_cm-1": {"50%": 73, "90%": 202}, "percent_of_heat_by_frequency_cm-1": {"0 to 50": 29, "50 to 100": 42, "100 to 150": 14, "150 to 200": 5, "200 to 250": 3, "250 to 300": 2, "over 300": 5}, "percent_of_heat_by_branch": {"1": 26, "2": 32, "3": 19, "4": 4, "5": 1, "6": 1, "7 to 60": 17}, "modes_that_carry_the_most_heat": [{"branch": 2, "at": "q = (0, 1/5, 0)", "equivalent_wavevectors": 2, "frequency_cm-1": 33, "speed_km_per_s": 4.5, "lifetime_ps": 65, "percent_of_heat": 3.6}, {"branch": 3, "at": "q = (1/5, 0, 0)", "equivalent_wavevectors": 2, "frequency_cm-1": 50, "speed_km_per_s": 7.0, "lifetime_ps": 24, "percent_of_heat": 3.0}, {"branch": 2, "at": "q = (0, 0, 1/7)", "equivalent_wavevectors": 2, "frequency_cm-1": 40, "speed_km_per_s": 4.3, "lifetime_ps": 42, "percent_of_heat": 2.6}, {"branch": 3, "at": "q = (0, 0, 1/7)", "equivalent_wavevectors": 2, "frequency_cm-1": 71, "speed_km_per_s": 7.6, "lifetime_ps": 13, "percent_of_heat": 2.6}, {"branch": 1, "at": "q = (0, 0, 1/7)", "equivalent_wavevectors": 2, "frequency_cm-1": 34, "speed_km_per_s": 3.9, "lifetime_ps": 47, "percent_of_heat": 2.4}, {"branch": 2, "at": "q = (1/5, 0, 0)", "equivalent_wavevectors": 2, "frequency_cm-1": 27, "speed_km_per_s": 3.8, "lifetime_ps": 64, "percent_of_heat": 2.2}, {"branch": 2, "at": "q = (0, 1/5, 1/7)", "equivalent_wavevectors": 4, "frequency_cm-1": 49, "speed_km_per_s": 4.1, "lifetime_ps": 24, "percent_of_heat": 2.1}, {"branch": 3, "at": "q = (0, 1/5, 0)", "equivalent_wavevectors": 2, "frequency_cm-1": 52, "speed_km_per_s": 6.9, "lifetime_ps": 16, "percent_of_heat": 2.1}], "heat_capacity_weighted_anharmonic_linewidth_percent_of_frequency": 2.5, "cubic_forces_at_classical_thermal_displacements_percent_of_harmonic": 22, "four_phonon_percent_of_heat_carrying_phonons_scattering": 7, "tunnelling_percent_of_conductivity": 10}, "structure": {"cell": {"a": 9.752, "b": 9.09, "c": 5.386, "beta": 100.1}, "sites": [["Sc", "4e", 0, 0.0962, 0.25], ["Sc", "4e", 0, 0.7188, 0.25], ["Ga", "8f", 0.1953, 0.4077, 0.3], ["O", "8f", 0.1113, 0.0919, 0.6245], ["O", "8f", 0.1133, 0.2547, 0.1121], ["O", "8f", 0.138, 0.4244, 0.6116]], "relaxed_in": "r²SCAN", "starting_structure": "a calculated one from the Alexandria database"}, "ground_state": {"method": "r²SCAN", "program": "dft", "energy_above_hull_meV_per_atom": 7, "magnetic_order": "none"}, "notes_on_the_results": {"notes": ["The conductivity would be 7% higher without four-phonon scattering, and unchanged in the relaxation-time approximation.", "Our own correction for the longest sound waves, which phono3py's mesh samples poorly, gives 15% of the conductivity.", "Tunnelling isn't calculated again for the mean values without four-phonon scattering, with one isotope of each element and in grains, but is held at 0.71 W/(m K).", "By the fitted force constants, the lowest optical mode at Γ is 90 cm⁻¹, with 60% of its kinetic energy on Ga, 24% on Sc (14% on Sc2) and 16% on O; and the lowest mode of the waves that double the cell, at q = (1/2, 1/2, 0), is 68 cm⁻¹, with 50% of its kinetic energy on Ga, 30% on Sc (17% on Sc1 and 13% on Sc2) and 21% on O.", "A separate calculation of its harmonic spectrum, by frozen waves, found no imaginary mode at its own wavevectors.", "The remaining notes are on the crystal's structure and ground state.", "The crystal lies 7 meV per atom above another structure of this formula, one from the Materials Project in space group P6_3cm."]}, "run_times": {"this_property": ["Drawing of randomly displaced supercells: 2 s on 4 vCPUs (AMD EPYC).", "r²SCAN single point, 14 runs: from 16 s (60 atoms, 4 k-points) to 24 s (100 atoms, 2 k-points) on 4 vCPUs (AMD EPYC), summing to 4.7 min.", "r²SCAN single point, 60 runs: from 8 s (60 atoms, 2×2×2 k-mesh) to 24 s (100 atoms, 2×2×2 k-mesh) on 16 vCPUs, summing to 14 min.", "r²SCAN DFPT permittivity and Born charges with their ground state (20 atoms, 48 k-points, further k-points of its own for the field's response): 16 s on 16 vCPUs (AMD EPYC).", "phono3py and FourPhonon, phonon Boltzmann transport with three-phonon scattering and randomly sampled four-phonon processes, after a fit of force constants to given forces (20 atoms, 350 three-phonon q-points): 6.2 min on 16 vCPUs (AMD EPYC).", "Together these used 5.8 vCPU-hours."]}}